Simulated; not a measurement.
{"formula": "TiTe2", "space_group": "P6_3mc", "property": "plasma frequency and Fermi velocity", "method": {"name": "r²SCAN+rVV10", "program": "The DFT code and BoltzTraP2 26.3.1", "known_error": "In our tests on 28 metals, its plasma frequencies missed the measured ones by 13% in the median and were mostly too high, most of all in the magnets Fe and FeSn, at 1.7 and 2.6 times the measured."}, "notes": ["BoltzTraP2 interpolated the bands from 244 irreducible k-points. The sums over the Fermi surface are at 300 K, without spin–orbit coupling. The plasma frequency is Drude's, unscreened. All electrons are taken to have one mean free path λ, which isn't calculated. Correlations that make electrons heavier are left out."], "caution": "The crystal's structure or ground state is in some doubt; see the notes after the results.", "structure": {"cell": {"a": 3.771, "c": 13.56}, "sites": [["Ti", "2b", "1/3", "2/3", 0], ["Te", "2a", 0, 0, 0.1264], ["Te", "2b", "1/3", "2/3", 0.3745]], "relaxed_in": "r²SCAN+rVV10", "starting_structure": "a calculated one from the Open Quantum Materials Database"}, "values": {"plasma_frequency_eV": 2.6, "rms_fermi_velocity_1e5_m_per_s": 3.91, "resistivity_times_mean_free_path_1e-16_ohm_m2": 31.3, "lowest_plasma_frequency_eV": 0.75, "highest_plasma_frequency_eV": 3.14, "resistivity_times_mean_free_path_along_best_axis_1e-16_ohm_m2": 21.6, "resistivity_times_mean_free_path_along_worst_axis_1e-16_ohm_m2": 311}, "ground_state": {"method": "r²SCAN+rVV10", "program": "dft", "energy_above_hull_meV_per_atom": 7, "magnetic_order": "none"}, "notes_on_the_results": {"notes": ["The plasma frequency is 3.14 eV in the ab plane and 0.75 along c, with a root mean square of 2.60. On their own k-mesh, these sums have 0.47 states per eV and atom at the Fermi level.", "The resistivity times λ is 21.6 × 10⁻¹⁶ Ω m² in the ab plane and 311 along c, with a harmonic mean of 31.3.", "The remaining notes are on the crystal's structure and ground state.", "The crystal's relaxation began in space group Cmc2_1 with 6 atoms in the primitive cell, and ended within 0.03 Å of the higher symmetry of space group P6_3mc.", "The crystal lies 7 meV per atom above another structure of this formula, in space group P-3m1."]}, "run_times": {"this_property": ["r²SCAN+rVV10 single point with band energies, 2 runs (6 atoms, 363 k-points): 12 s (bands at 57 k-points) and 20 s (bands at 99 k-points) on 4 vCPUs (AMD EPYC).", "r²SCAN+rVV10 single point with band energies, 3 runs (6 atoms, 363 k-points): from 10 s (bands at 244 k-points) to 12 s (bands at 320 k-points) on 16 vCPUs (AMD EPYC), summing to 33 s.", "BoltzTraP2, band interpolation and Boltzmann transport, 3 runs (6 atoms, 7 bands): from 5 s (57 irreducible k-points) to 7 s (244 irreducible k-points) on 4 vCPUs (AMD EPYC), summing to 19 s.", "Together these used 12 vCPU-minutes."]}}